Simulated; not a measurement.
{"formula": "MnFe4Ru", "space_group": "F-43m", "property": "electric field gradients and quadrupole couplings", "method": {"name": "r²SCAN", "program": "dft", "known_error": "In our tests on 74 crystals, none a known magnet or with a U, 83 quadrupole couplings lay typically 10% from the measured ones, but small ones can be far off, and in four salts with nearly degenerate d orbitals Fe's Mössbauer splittings were mostly 1.6 to 3 times too large."}, "notes": ["The gradients are for atoms at rest. Vzz is the tensor's principal value of largest size.", "The gradients are those of the magnetic state, whose order, uneven filling of the orbitals or slight distortion can give a site a gradient or an asymmetry that the structure's symmetry forbids. Where it makes a site's atoms differ, the largest is given.", "The remaining notes are on the crystal's structure and ground state.", "r²SCAN puts the magnetic metals Cr, Fe and Co too low in energy beside many of their compounds, so one that has been made can seem unstable, most of all where that element is among its competing phases.", "r²SCAN can give a metal moments that are too large, or that the real one lacks, and can choose the wrong order."], "caution": "The crystal's structure or ground state is in some doubt; see the notes after the results.", "structure": {"cell": {"a": 6.731}, "sites": [["Mn", "4a", 0, 0, 0], ["Fe", "16e", 0.6241, 0.6241, 0.6241], ["Ru", "4c", 0.25, 0.25, 0.25]], "relaxed_in": "r²SCAN", "starting_structure": "a calculated one from the Alexandria database"}, "values": {"sites": {"Mn": {"Vzz_1e21_V_per_m2": 0.0}, "Fe": {"Vzz_1e21_V_per_m2": -6.9, "asymmetry": 0.0, "Vzz_axis": "along ⟨111⟩"}, "Ru": {"Vzz_1e21_V_per_m2": 0.0}}}, "ground_state": {"method": "r²SCAN", "program": "dft", "energy_above_hull_meV_per_atom": 151, "magnetic_order": "ferrimagnetic", "kind_of_order_is_decided_in_this_method": false}, "notes_on_the_results": {"notes": ["Among the atoms of Fe, Vzz lies along 4 different directions.", "By Löwdin's projections, Fe's d orbitals hold 6.76 electrons, and dxy + dx²−y² − (dxz + dyz)/2 − dz² is −0.20, with z along the axis of Vzz. These counts move charge from anions to cations, so they compare only between sites with like neighbours, and to about 0.03 electron. A positive imbalance makes Vzz more positive, but uneven p orbitals, which aren't counted, often outweigh it.", "The remaining notes are on the crystal's structure and ground state.", "The magnetic order is undecided, since the lowest states are too close to rank with confidence.", "The ground state leaves out spin–orbit coupling, which is strong on Ru, and can change or remove the moments, and with them the order and any gap."]}, "run_times": {"this_property": ["r²SCAN single point with electric field gradients, 2 runs (6 atoms, spin-polarised): 1.7 min (14×14×14 k-mesh) and 2.6 min (17×17×17 k-mesh) on 4 vCPUs (Intel Xeon).", "r²SCAN single point (6 atoms, 11×11×11 k-mesh, spin-polarised): 42 s on 4 vCPUs (Intel Xeon).", "Together these used 20 vCPU-minutes."]}}